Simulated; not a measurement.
{"property": "adsorption energy", "adsorbate": "HNEt2", "adsorbate_name": "diethylamine", "adsorbate_formula": "C4H11N", "surface": "Ir(111), with a quarter layer of O in fcc hollows (2×2)", "series": ["Adsorption of the secondary amines on Ir(111), with a quarter layer of O in fcc hollows (2×2), changing the alkyl groups"], "definition": "The energy of the slab with one adsorbate, less those of the relaxed clean slab and the free adsorbate, so that a negative one means binding. It has no zero-point, thermal or spin–orbit term.", "method": "Plane-wave PAW DFT in our DFT code, with a dipole correction and Gaussian smearing of 0.2 eV, extrapolated to none. r²SCAN+rVV10 relaxed the slabs at a cutoff of 570 eV with a shifted 2×2 mesh, and their energies are single points with a shifted 3×3 mesh. rev-vdW-DF2 and vdW-DF2 each relaxed the lowest structure and its references again, with no search of its own (so a looser form may be lower in it) and with the slab scaled to its own lattice, at 510 eV (570 for vdW-DF2). VASP 6.6.1 repeated the main single points at 600 eV, from two starts of the spins and with a free moment. Its slabs had real-space projectors, and each of their starts began with a rough run in RPBE. The free adsorbate is in a box, at Γ with 0.01 eV of smearing, relaxed from a conformer that the learned potential OrbMol chose. Our DFT code's cutoffs are the middle of a smooth edge, and its single points have its search for lower electronic states. The slab's runs have no spin.", "slab": "The slab was cut from the bulk crystal, with 4 atomic layers. The lowest 2 are held at the bulk's places. Its cell has 64 Ir and 4 O, and one adsorbate on one side, which is 0.98 per nm².", "search": "The learned potential PET-MAD with D3 and another learned potential proposed poses from 240 starts and 48 further moves. DFT took a few steps in 10 trials, and went on to relax 3. The search was for the whole molecule, and didn't look for its reactions, whose products may lie much lower. Starts were put in contact, so a barrier may lie between the gas and a structure here.", "known_errors": "This sort of face wasn't checked against measurements. On others r²SCAN+rVV10 mostly bound small adsorbates too strongly, with mean errors of 23% for atoms, radicals and CO on bare metals, 31% for other molecules there and 41% on bare conducting compounds. Against the RPA on its own structures, on Cu, Ru, Mo and TiN, r²SCAN+rVV10 bound molecules more strongly by 0.42 eV on average (44%, in 38 cases), and atoms and radicals by 0.45 eV (12%, in 17). rev-vdW-DF2 did so by 21% and 13%. In 70 random cases, two searches that were at least as thorough as this one differed by over 0.05 eV in five (by up to 1.2 eV, or about 50%), and in a sixth only one of them found a minimum with the molecule whole. So a lower structure is missed in a few per cent or more. In 25 cases, 1.3 to 2 times the area moved the energy by 0.02 eV on average (1%), and 0.19 at most. On ten metallic faces two more held layers moved CO's and O's energies by 0.06 eV on average (2%), and by 0.13 at most. ", "adsorption_energy_eV": {"r²SCAN+rVV10": -1.81, "rev-vdW-DF2": -1.56, "vdW-DF2": -1.16, "r²SCAN+rVV10 in VASP": -1.81}, "agreement": "The 3 functionals agree on the sign. They span 0.65 eV, or 36% of r²SCAN+rVV10's value.", "log10_of_the_desorption_rate_per_s": {"about": "Only an estimate, which takes the binding energy for the barrier. Its prefactor of 1e16 per second is assumed, and could be off by two or three powers of ten. Each 0.1 eV of error in the energy is about another, and r²SCAN+rVV10 mostly binds too strongly, so the true rate is probably higher, and may lie outside the range. A reaction may come first.", "150 °C": {"r²SCAN+rVV10": -6, "range_over_the_functionals": [-6, 2]}, "300 °C": {"r²SCAN+rVV10": 0, "range_over_the_functionals": [0, 6]}}, "in_r²SCAN+rVV10": {"geometry": {"about": "A bond here is a distance within 0.4 Å of the sum of two covalent radii, or 0.3 Å with H.", "binding": "Its N is bonded to 1 Ir of the surface. It donates 1 hydrogen bond.", "bonds_to_the_surface": {"adsorbate N (which had bonds to 2 C and 1 H) to surface Ir": {"ang": [2.23], "bond_index_ICOBI": [0.39]}}, "hydrogen_bonds_ang": [{"adsorbate N–H···O": 2.01}], "height_of_its_lowest_N_over_the_outermost_O_ang": 1.09, "its_most_changed_bonds_free_and_adsorbed_ang": {"C–N": [[1.455, 1.494], [1.455, 1.492]], "C–H": [[1.105, 1.087], [1.105, 1.088], [1.09, 1.093], [1.093, 1.09]]}, "angles_free_and_adsorbed_deg": {"at its bonded N": [[109.0, 109.0, 113.2], [105.1, 105.5, 110.9]]}, "largest_move_in_the_slab_but_for_H_ang": {"Ir": 0.18}, "shortest_distance_to_its_periodic_images_ang": 5.96}, "parts_of_the_energy_eV": {"straining_the_slab": 0.22, "straining_the_adsorbate": 0.2, "between_its_periodic_images_without_the_slab": 0.0, "joining_the_two_in_those_shapes": -2.23}, "rVV10's_term_within_the_whole_eV": -0.59, "bader_charges_e": {"net_on_the_adsorbate's_atoms": 0.27, "at_its_closest_bonds_before_and_after": {"adsorbate N (which had bonds to 2 C and 1 H)": [-1.04, -1.0], "surface Ir": [-0.06, 0.12]}}, "dipole_of_the_free_adsorbate_debye": 0.85, "work_function_clean_and_covered_eV": [5.76, 4.47], "d_band_centre_of_the_clean_site_from_the_fermi_level_eV": {"Ir": -2.27}, "other_relaxed_structures": [{"binding": "Its N is bonded to 1 Ir of the surface.", "closest_bonds": ["adsorbate N (which had bonds to 2 C and 1 H) to surface Ir, 2.22 Å"], "energy_from_the_same_zero_eV": -1.77}, {"binding": "1 of its H is bonded to 1 Ir of the surface. It donates 1 hydrogen bond.", "closest_bonds": ["adsorbate H (which had bonds to 1 C) to surface Ir, 1.75 Å"], "energy_from_the_same_zero_eV": -1.35}], "structure": {"about": "In Å, from the slab's nearest atom, with z along the outward normal.", "cell_ang": [[10.844, 0.0, 0.0], [-5.422, 9.391, 0.0], [0.0, 0.0, 29.0]], "adsorbate": ["C -1.36 2.10 3.11", "C -1.36 2.80 1.77", "N -0.04 2.73 1.07", "C 1.04 3.32 1.91", "C 0.80 4.76 2.30", "H -0.98 1.08 3.02", "H -0.77 2.62 3.87", "H -2.39 2.04 3.47", "H -2.09 2.32 1.11", "H -1.65 3.85 1.84", "H 0.17 1.73 1.01", "H 1.97 3.22 1.35", "H 1.14 2.69 2.80", "H 1.71 5.18 2.72", "H 0.52 5.36 1.43", "H 0.01 4.86 3.05"], "nearest_atoms_of_the_slab": ["O 0.00 0.00 0.00", "O 2.74 4.72 -0.05", "Ir -0.01 3.11 -1.13", "O -2.73 4.71 -0.04", "Ir -2.73 3.06 -1.26", "Ir 2.72 3.06 -1.25", "Ir 1.42 0.79 -1.25", "Ir 1.30 5.51 -1.24", "Ir -1.42 0.79 -1.26", "Ir -1.29 5.51 -1.23", "Ir -4.02 0.80 -1.24", "Ir 0.00 7.76 -1.23"]}}, "as_the_other_functionals_relaxed_it": {"rev-vdW-DF2": {"lattice_longer_by_percent": 0.6, "bond_from_its_N_to_Ir_ang": 2.25}, "vdW-DF2": {"lattice_longer_by_percent": 4.0, "bond_from_its_N_to_Ir_ang": 2.39}}, "orbital_levels_from_the_vacuum_eV": {"about": "An empty level within 1.2 eV of the vacuum is left out.", "r²SCAN+rVV10": {"free_adsorbate": {"highest_filled": -5.28}}}, "runs_below": "They are those on the slab with its adsorbate, and any that ran out of memory. The references' had like inputs, and are left out with their warnings. The first steps were stopped after six on purpose, which our DFT code can call a failure.", "run_times": ["relaxations with a learned potential, and not DFT (84 atoms): 32 s on one shared H100.", "search for poses with the learned potential PET-MAD-S 1.6.0 and D3 (84 atoms): 1,587 s on 16 vCPUs (AMD EPYC).", "r²SCAN+rVV10 first steps from several poses in our DFT code, 3 runs (84 atoms): 897 to 1,054 s each on 8 vCPUs (AMD EPYC, Intel Xeon).", "r²SCAN+rVV10 relaxation in our DFT code, 3 runs (84 atoms): 108 to 380 s each on 8 vCPUs (AMD EPYC, Intel Xeon).", "r²SCAN+rVV10 single point in our DFT code, 3 runs (84 atoms): 406 to 967 s each on 8 vCPUs (AMD EPYC, Intel Xeon).", "rev-vdW-DF2 relaxation in our DFT code (84 atoms): 688 s on 8 vCPUs (AMD EPYC).", "rev-vdW-DF2 single point in our DFT code (84 atoms): 225 s on 8 vCPUs (Intel Xeon).", "vdW-DF2 relaxation in our DFT code (84 atoms): 426 s on 8 vCPUs (AMD EPYC).", "vdW-DF2 single point in our DFT code (84 atoms): 81 s on 16 vCPUs (AMD EPYC)."]}